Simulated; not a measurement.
{"film": "amorphous Ga–Zn oxide (Ga:Zn = 1:1)", "defect": "an oxygen vacancy", "method": "Plane-wave PAW DFT in VASP 6.6.1, with the potentials In_d, Ga_d_GW, Zn, O and H, at 450 eV, in a periodic amorphous cell of about 72 metal atoms, made self-consistent at the one k-point (¼, ¼, ¼). Each run begins with a rough one in PBEsol, which in a charged cell gives a BRMIX warning, as it starts from neutral atoms. Every run is a single point at a structure that r²SCAN relaxed in our DFT code, in a cell that a learned potential had quenched. A defect's structure is a minimum from a search about one site. It needn't be the lowest there, nor its charge the stable one. The cell has one defect for about 100 O, and a uniform background cancels any charge. Its O are matched to the perfect film's by the least movement, which also names any vacant site, and a distance from the defect is from the nearest of that site and its H. r²SCAN and LAK are meta-GGAs, and HSE06 is a screened hybrid. A hyperfine coupling, as ESR or ENDOR sees it, is between the cell's one unpaired electron and a nucleus, with the atoms at rest, scalar relativity and no spin–orbit coupling. It has an isotropic (Fermi contact) part and a dipolar one, and its principal values include both. The core's polarisation is included for O, and left out for the metals. The nuclear g-factors are 5.586 for ¹H, −0.758 for ¹⁷O, 1.231 for ¹¹⁵In, 1.344 for ⁶⁹Ga and 0.350 for ⁶⁷Zn, from PySCF's table. An atom's spin is that within its own sphere, so the atoms' spins add up to less than one, and H's small sphere holds only about 37% of a neutral H atom's. The spread is the share of the atoms over which the spin lies, by the participation ratio of their spins' sizes. The pattern's standard deviation is that in field of all the ESR lines together, resolved splittings included, from the couplings of all the cell's In, Ga and H, taken as those isotopes, over all directions, at a g of 2 and in a much greater field. It isn't one line's width, and where one nucleus gives most of it, ESR may see separate lines. In, Ga and Zn count as bonded to O within 2.65, 2.35 and 2.5 Å, and to H within 2.45, 2.2 and 2.25, and H to O within 1.3.", "film's_making": "The film is modelled by 8 cubic, periodic and stoichiometric cells of 162 atoms, with no surface and no hydrogen of their own. A learned potential cooled each from a melt, at 10 K/ps from 1,900 to 700 K, at no pressure. r²SCAN relaxed the cells to zero pressure, though a cube keeps a shear stress of about 1 GPa, and aged them: it put a vacancy (neutral, and +2) or a proton at each O, or a hydride beside each metal atom, relaxed, undid that and relaxed again, and kept any form that was over 0.04 eV lower with no O–O or metal–metal bond. A wider search can still find lower ones. A sputtered or ALD film isn't made so, and its structure may differ.", "known_errors": "Such a form is almost never the stable one, and many sites have none. Of about 2,100, 99% lay over the mean of the two neighbouring charges in HSE06, and a neutral H atom by 1.7 to 3.2 eV. In eight small radicals in r²SCAN, each element's largest principal values were on average within 3% of those of PySCF with all electrons. In another, whose spin lies in a p orbital of O, r²SCAN's isotropic part there was 50% too large, and HSE06's 4%. At a Zn with spin in its d shell, the core's term that is left out can exceed the isotropic coupling. In six defects' cells in r²SCAN, four k-points moved the largest isotropic coupling by at most 3%, though in three the gap closed, so a larger cell, which wasn't tried, might not hold the electron so. LAK's and HSE06's values are at r²SCAN's structure, and would differ at their own. No second code has repeated a film.", "lab_check": "Against the largest principal values at ten nuclei, of interstitial Zn in ZnSe, H in CaF₂, muonium in MgO and the radicals ZnH, GaO and InO, HSE06's median miss was 5%, with eight within 30%, which passes our bars of 15% and three quarters. r²SCAN's was 5%, and LAK's 6%. But the only Ga and In among them, in GaO and InO, were 46 and 68% too small in HSE06, 30 and 44% in r²SCAN, and 10 and 12% in LAK. We found no measured coupling of a vacancy, or in a film.", "series": "Hyperfine couplings: oxygen vacancies in amorphous Ga–Zn oxide (Ga:Zn = 1:1)", "cell": {"name": "cell 7, site 87, from a later search", "atoms_with_no_defect": "Ga36 Zn36 O90", "side_Å": 12.69, "film's_density_g/cm³": 5.17}, "charge": "+1", "metals_about_the_vacant_site_in_the_perfect_film": "GaZn2", "atoms_within_4_Å_of_the_defect_or_described_below,_by_their_numbers_in_this_cell,_xyz_in_Å": "the vacant site: 0.00 0.00 0.00; Zn 44: -1.09 0.97 0.57; Zn 51: 0.57 -0.92 1.64; O 103: 0.24 -2.23 0.17; Ga 22: -0.26 -0.38 -2.80; O 119: 1.52 -0.08 -2.44; O 100: -1.49 0.89 -2.40; O 102: -2.97 0.48 0.05; O 98: 2.48 -1.52 1.17; O 139: -0.87 3.03 0.28; O 127: 1.91 0.68 2.45; Ga 4: -0.92 -2.86 -1.05; O 121: -1.51 1.58 2.42; O 114: -0.74 -1.16 3.08; Ga 17: 2.01 -2.73 -0.09; O 132: -0.18 -2.21 -2.60; Ga 35: 3.23 0.14 1.16; Ga 13: 2.58 1.43 -1.99; O 145: 1.36 2.85 -1.81; O 125: 3.47 1.26 -0.33; Ga 11: -3.26 0.73 -1.78; O 116: -2.67 -2.62 -0.63; Zn 54: 0.92 3.77 -0.14; Ga 24: -4.34 1.02 1.32; Ga 32: -0.29 -2.33 4.45", "electrons": "one more than O²⁻, OH⁻, H⁻ and H₂ need", "spin's_spread": {"r²SCAN": 0.037, "LAK": 0.037, "HSE06": 0.032}, "atom_with_the_most_spin_in_its_sphere": {"r²SCAN": "Zn 44", "LAK": "Zn 44", "HSE06": "Zn 44"}, "nuclei,_which_are_any_H_and_the_atoms_with_the_most_spin_or_contact_density": [{"nucleus": "⁶⁷Zn of atom 44", "neighbours": "O at 1.98, 2.01 and 2.09 Å; nearest metal Zn at 2.73 Å", "from_the_defect_Å": 1.57, "in_the_perfect_film": "O at 1.85, 1.92, 1.99 and 2.03 Å; nearest metal Ga at 2.81 Å", "moved_from_there_Å": 0.3, "spin_in_s,_p_and_d": {"r²SCAN": "0.135 0.073 -0.008", "LAK": "0.142 0.077 -0.011", "HSE06": "0.142 0.073 -0.005"}, "isotropic_coupling_MHz": {"r²SCAN": 622, "LAK": 630, "HSE06": 637}, "principal_values_MHz": {"r²SCAN": [611, 611, 645], "LAK": [618, 618, 654], "HSE06": [624, 625, 660]}}, {"nucleus": "⁶⁷Zn of atom 51", "neighbours": "O at 1.95, 2.00, 2.06 and 2.23 Å; nearest metal Zn at 2.73 Å", "from_the_defect_Å": 1.96, "in_the_perfect_film": "O at 1.93, 1.96, 2.00 and 2.02 Å; nearest metal Ga at 2.83 Å", "moved_from_there_Å": 0.34, "spin_in_s,_p_and_d": {"r²SCAN": "0.025 0.030 0.015", "LAK": "0.024 0.031 0.015", "HSE06": "0.029 0.033 0.013"}, "isotropic_coupling_MHz": {"r²SCAN": 113, "LAK": 104, "HSE06": 126}, "principal_values_MHz": {"r²SCAN": [105, 106, 127], "LAK": [95, 97, 120], "HSE06": [118, 120, 141]}}, {"nucleus": "¹⁷O of atom 121", "neighbours_(and_how_many_O_each_metal_has)": "Ga at 1.84 Å (4 O), Ga at 1.87 Å (4 O), Zn at 1.98 Å (3 O)", "from_the_defect_Å": 3.26, "in_the_perfect_film": "Ga at 1.83 Å (4 O), Ga at 1.88 Å (4 O), Zn at 1.92 Å (4 O)", "moved_from_there_Å": 0.11, "spin_in_s,_p_and_d": {"r²SCAN": "0.005 0.038 0.000", "LAK": "0.004 0.038 0.000", "HSE06": "0.005 0.036 0.000"}, "isotropic_coupling_MHz": {"r²SCAN": -41.5, "LAK": -41.2, "HSE06": -42.6}, "principal_values_MHz": {"r²SCAN": [-33.7, -34.0, -56.7], "LAK": [-33.7, -34.1, -55.9], "HSE06": [-34.9, -35.2, -57.7]}}, {"nucleus": "¹⁷O of atom 103", "neighbours_(and_how_many_O_each_metal_has)": "Ga at 1.80 Å (4 O), Ga at 1.86 Å (4 O), Zn at 2.00 Å (4 O)", "from_the_defect_Å": 2.24, "in_the_perfect_film": "Ga at 1.83 Å (4 O), Ga at 1.88 Å (4 O), Zn at 2.02 Å (4 O)", "moved_from_there_Å": 0.73, "spin_in_s,_p_and_d": {"r²SCAN": "0.006 0.035 0.000", "LAK": "0.006 0.039 0.000", "HSE06": "0.006 0.032 0.000"}, "isotropic_coupling_MHz": {"r²SCAN": -51.8, "LAK": -54.0, "HSE06": -52.7}, "principal_values_MHz": {"r²SCAN": [-44.8, -44.8, -65.8], "LAK": [-46.7, -46.9, -68.3], "HSE06": [-46.1, -46.1, -65.9]}}, {"nucleus": "⁶⁹Ga of atom 32", "neighbours": "O at 1.79, 1.86, 1.89 and 1.90 Å; nearest metal Ga at 2.96 Å", "from_the_defect_Å": 5.03, "in_the_perfect_film": "O at 1.79, 1.86, 1.86 and 1.88 Å; nearest metal Ga at 3.01 Å", "moved_from_there_Å": 0.23, "spin_in_s,_p_and_d": {"r²SCAN": "0.002 0.002 0.000", "LAK": "0.002 0.002 0.000", "HSE06": "0.002 0.002 0.000"}, "isotropic_coupling_MHz": {"r²SCAN": 47.2, "LAK": 43.1, "HSE06": 42.2}, "principal_values_MHz": {"r²SCAN": [45.6, 45.7, 50.3], "LAK": [41.4, 41.5, 46.4], "HSE06": [40.7, 40.7, 45.3]}}, {"nucleus": "⁶⁹Ga of atom 24", "neighbours": "O at 1.84, 1.85, 1.86 and 1.95 Å; nearest metal Zn at 2.76 Å", "from_the_defect_Å": 4.65, "in_the_perfect_film": "O at 1.84, 1.84, 1.86 and 1.94 Å; nearest metal Zn at 2.77 Å", "moved_from_there_Å": 0.1, "spin_in_s,_p_and_d": {"r²SCAN": "0.003 0.001 0.000", "LAK": "0.002 0.001 0.000", "HSE06": "0.002 0.001 0.000"}, "isotropic_coupling_MHz": {"r²SCAN": 51.7, "LAK": 43.8, "HSE06": 40.2}, "principal_values_MHz": {"r²SCAN": [50.4, 50.7, 54.0], "LAK": [42.5, 42.7, 46.3], "HSE06": [38.9, 39.2, 42.5]}}], "ESR_pattern's_standard_deviation_mT": {"whole": {"r²SCAN": 3.9, "LAK": 3.2, "HSE06": 3.2}, "without_the_nucleus_that_adds_most": {"r²SCAN": 3.3, "LAK": 2.7, "HSE06": 2.7}}, "run_times": ["r²SCAN single point with spin, and hyperfine couplings, in VASP (161 atoms): 1,348 s on 16 vCPUs (Intel Xeon).", "LAK single point with spin, and hyperfine couplings, in VASP (161 atoms): 1,305 s on 16 vCPUs (Intel Xeon).", "HSE06 single point with spin, and hyperfine couplings, in VASP (161 atoms): 3,106 s on 32 vCPUs (Intel Xeon)."]}